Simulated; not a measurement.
{"formula": "SrSeO3", "space_group": "P2_1/c", "property": "point defect", "of": {"defect": "interstitial Li"}, "method": {"name": "HSE06 supercell at one k-point, with the atoms held where r²SCAN+rVV10 left them after a search in PBEsol, and corrected for its size", "program": "VASP 6.6.1, with our DFT code for the band gap and the permittivities, and pydefect 0.10.1 for the correction"}, "notes": ["Charges from +1 to −3 were calculated, in a supercell of 80 atoms whose images lie 11.4 Å apart. There, at one mean-value k-point, away from Γ, VASP relaxed eleven defect structures with PBEsol, and then, with r²SCAN+rVV10, the best at each charge that the defect held. A relaxation stops, often at its first step in the second functional, once it is predicted to gain under 4 meV more in the first or 8 meV in the second, and that gain is counted. One that runs out of steps may have up to 50 meV left. The size correction (after Kumagai and Oba) uses a static permittivity of 9.1 to 16.7 by axis.", "Only its likeliest places were calculated, so a lower one may have been missed. Only the nearest neighbours are listed, so longer bonds may be left out.", "The remaining notes are on the crystal's structure and ground state.", "The gap in r²SCAN+rVV10 is typically 20 to 30% too narrow, by our tests."], "caution": "Some of these results are doubtful; see the notes after them.", "structure": {"cell": {"a": 5.706, "b": 6.486, "c": 8.132, "beta": 95.38}, "sites": [["Sr", "4e", 0.1454, 0.215, 0.1746], ["Se", "4e", 0.3424, 0.6927, 0.0823], ["O", "4e", 0.0966, 0.6584, 0.5973], ["O", "4e", 0.3539, -0.0628, 0.7657], ["O", "4e", 0.2296, 0.5087, 0.9479]], "relaxed_in": "r²SCAN+rVV10", "starting_structure": "a calculated one from the Alexandria database"}, "values": {"host_band_gap_eV": 5.89, "stable_charges": [1], "further_charges_may_be_stable": true, "transition_levels": []}, "ground_state": {"method": "r²SCAN+rVV10", "program": "our DFT code", "energy_above_hull_meV_per_atom": 71, "magnetic_order": "none"}, "notes_on_the_results": {"notes": ["VASP then ran HSE06 on five of the defect's structures and on the perfect cell, with the atoms held. Those are the states that were stable in r²SCAN or might become so, and the hybrid hasn't tested any other charge. The valence-band top is the perfect cell's highest level, moved by r²SCAN's step from its k-point to the true top, and the gap of 5.9 eV is HSE06's by our DFT code.", "The study in r²SCAN has these doubts. A charge more negative than 0 would be unusual for this defect, and isn't counted. Whether a charge more negative than +1 is stable isn't known, since that turns on an energy that this method can't give. The hybrid ran only on its structures, so a level beside a charge of −1 isn't settled here either.", "As the Fermi level rises through the gap, the defect's charge seems to go from +1 to −1, then −3. (+1/−1) isn't settled, and came out 3.58 eV above the valence-band top and 2.31 eV below the conduction-band bottom. It takes more than one electron at once (negative U), and there the charge 0 lies 0.46 eV higher. (−1/−3) isn't settled, and came out 4.41 eV above the valence-band top and 1.48 eV below the conduction-band bottom. It takes more than one electron at once (negative U), and there the charge −2 lies 0.14 eV higher.", "Counting from the valence-band top, the study from r²SCAN+rVV10's energies, in the same gap, has (+1/−1) at 3.48 eV; (−1/−3) at 4.28 eV. Not all of that study's levels are settled.", "At a charge of +1, it has 3 O at 1.90 to 2.28 Å. At a charge of −1, it has 4 O at 1.86 to 1.99 Å, and one O atom has moved 1.1 Å off its site. At a charge of −3, it has 5 O at 1.90 to 2.16 Å, and one O atom has moved 1.6 Å off its site.", "At a charge of −3, HSE06 leaves a force of 0.9 eV/Å, net of any in the perfect cell, on an atom, so that state might gain up to some tenths of an eV by relaxing.", "At a charge of −3 at least one starting structure didn't settle, or rearranged the whole cell, and is left out. At a charge of −1 or −3 the defect has more electrons than its kind usually holds. The extra electrons may be trapped on the host's atoms beside it, and no run shows whether they would be lower if trapped far away.", "HSE06 often makes so wide a gap too narrow, by a few tenths of an eV or, in the widest, by over 2 eV, so levels may lie further from one edge or both than is given, and one just inside the true gap may be missed.", "The remaining notes are on the crystal's structure and ground state.", "The crystal's relaxation moved far from the starting structure.", "The crystal's strongest bonds, judged by their lengths, formed layers before its relaxation, and now form a three-dimensional network.", "The crystal lies 71 meV per atom above another structure of this formula, a measured one (COD 2213989) in space group P2_1/m."], "on_the_method": {"known_error": "This sort of defect wasn't checked systematically, but donors' levels deeper than 0.1 eV were 0.3 eV from measured ones on average, and anion vacancies' 0.5 eV."}}, "run_times": {"this_property": ["Our DFT code, r²SCAN single point (20 atoms, 36 k-points): 25 s on 4 vCPUs (Intel Xeon).", "Our DFT code, r²SCAN single point (20 atoms, 126 k-points): 17 s on 16 vCPUs (Intel Xeon).", "Our DFT code, r²SCAN single point with band energies (20 atoms, 36 k-points, bands at 94 k-points): 16 s on 16 vCPUs (Intel Xeon).", "Our DFT code, r²SCAN single point with band energies, 2 runs (20 atoms): 23 s (60 k-points, bands at 4 k-points) and 28 s (36 k-points, bands at 10 k-points) on 4 vCPUs (Intel Xeon).", "Our DFT code, HSE06 single point (20 atoms, 24 k-points): 51 s on 16 vCPUs (Intel Xeon).", "Our DFT code, r²SCAN DFPT Γ-point phonons, permittivity and Born charges with their ground state (20 atoms, 36 k-points, further k-points of its own for the field's response): 45 s on 16 vCPUs (Intel Xeon).", "pydefect, finite-size charge corrections, 17 runs: 2 to 3 s each on 4 vCPUs (AMD EPYC), summing to 35 s.", "Its runs, timed or not, include those on the perfect crystal, and the semilocal search for the defect's structures."]}}